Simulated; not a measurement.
{"formula": "NiFe(PO4)2", "space_group": "R3", "property": "relaxed structure and formation energy", "method": {"name": "r²SCAN+U (U = 2.4 eV on Ni and 2.5 eV on Fe)", "program": "dft", "known_error": "On oxides and halides with a U in our tests, it missed measured formation enthalpies by 0.03 eV per atom and volumes by 1% on average. Its competing phases and elements may have used any of our builds. Put on one zero, their energies agreed within 0.13 meV per atom in nine of ten, but about one magnetic run in fifty ended in another state."}, "notes": ["DFT took every step of the relaxation. No distortion of lower symmetry was looked for, except any that an order of spins or orbitals brings, so the crystal may be unstable against one.", "The hull is built from a list of measured and predicted phases of these elements, in the same method. Most of those were relaxed by a learned potential and then loosely by DFT, which in a few left the potential's cell as it was.", "The energies of the metals with a U, and of O₂, F₂ and Cl₂, each have a shift that is fitted to measured formation enthalpies.", "A label such as Ni1 counts that element's sites, in the structure's order.", "The formation energy is relative to Ni's fitted energy, Fe's fitted energy, black P (measured enthalpies usually start from red P or else from white P, which lies higher) and O₂'s fitted energy.", "Its gap is called direct or indirect in the zone of the magnetic cell, which is twice as large as the crystal's primitive cell and folds its bands.", "In our tests on oxides, the gap in r²SCAN with a U missed measured ones by 0.5 eV on average, and was about as often too wide as too narrow.", "r²SCAN+U can choose the wrong magnetic order, or give one to a crystal that really has none."], "caution": "Some of these results are doubtful; see the notes after them.", "values": {"formation_energy_eV_per_atom": -1.968, "energy_above_hull_meV_per_atom": 93, "band_gap_eV": 0.3, "gap_is_direct": true, "least_direct_gap_eV": 0.3, "density_g_per_cm3": 3.56, "volume_Å3_per_atom": 11.82, "magnetic_order": "antiferromagnetic", "kind_of_order_is_decided_in_this_method": true, "net_moment_μB_per_formula_unit": 0.0, "dimensions_of_bonding": 3, "is_polar": true, "nearest_neighbours_Å": {"P–O": 1.51, "Fe–O": 1.92, "Ni–O": 1.97}, "neighbours": {"Ni1 and Ni3": "6 O at 2.09 to 2.13 Å", "Ni2": "6 O (3 at 1.97 and 3 at 2.02 Å) [NiO₆ octahedron, angles 79 to 97°]", "Fe1, Fe2 and Fe3": "6 O at 1.92 to 2.09 Å [FeO₆ octahedron, angles 78 to 99°]", "P1 and P2": "4 O at 1.51 to 1.56 Å", "O1, O3 and O8": "1 P at 1.54 Å, 1 Fe at 2.04 to 2.09 Å and 1 Ni at 2.10 to 2.13 Å", "O2, O4 and O5": "1 P at 1.51 to 1.56 Å and 1 Fe at 1.92 to 1.94 Å (P–O–Fe 148 to 155°)", "O6": "1 P at 1.56 Å and 1 Ni at 1.97 Å (P–O–Ni 148°)", "O7": "1 P at 1.53 Å and 2 Ni at 2.02 and 2.09 Å"}, "shortest_distances_of_other_pairs_Å": {"Ni–Ni": 2.84, "Ni–Fe": 2.88}, "lowest_mixture_of_other_formulas": [{"formula": "FePO4", "space_group": "P-1", "share_of_atoms": 0.5, "formation_energy_eV_per_atom": -2.197, "structure_is_from": "the Materials Project"}, {"formula": "Ni2P2O7", "space_group": "P2_1/c", "share_of_atoms": 0.458, "formation_energy_eV_per_atom": -2.1, "structure_is_from": "the Materials Project"}, {"formula": "O2", "share_of_atoms": 0.042}], "energy_above_that_mixture_meV_per_atom": 93}, "structure": {"cell": {"a": 8.505, "c": 20.377}, "sites": [["Ni", "3a", 0, 0, 0], ["Ni", "3a", 0, 0, 0.1393], ["Ni", "3a", 0, 0, 0.499], ["Fe", "3a", 0, 0, 0.3576], ["Fe", "3a", 0, 0, 0.6413], ["Fe", "3a", 0, 0, 0.8559], ["P", "9b", 0.0028, 0.702, 0.7476], ["P", "9b", 0.0365, 0.368, 0.9168], ["O", "9b", -0.007, 0.1702, 0.9248], ["O", "9b", 0.0021, 0.1966, 0.3104], ["O", "9b", 0.0404, 0.8459, 0.4278], ["O", "9b", 0.0425, 0.8258, 0.8089], ["O", "9b", 0.1378, 0.6682, 0.354], ["O", "9b", 0.1577, 0.4489, 0.8549], ["O", "9b", 0.1534, 0.6551, 0.7387], ["O", "9b", 0.1783, 0.473, 0.2373]], "relaxed_in": "r²SCAN+U (U = 2.4 eV on Ni and 2.5 eV on Fe)", "before_relaxation": {"source": "a calculated one from the Alexandria database", "space_group": "R3", "cell": {"a": 8.601, "c": 20.721}, "sites": [["Ni", "3a", 0, 0, 0], ["Ni", "3a", 0, 0, 0.1403], ["Ni", "3a", 0, 0, 0.4993], ["Fe", "3a", 0, 0, 0.3569], ["Fe", "3a", 0, 0, 0.6416], ["Fe", "3a", 0, 0, 0.8563], ["P", "9b", 0.0021, 0.7034, 0.7481], ["P", "9b", 0.0376, 0.3687, 0.9168], ["O", "9b", 0.0006, 0.1733, 0.9254], ["O", "9b", 0.0055, 0.1981, 0.3102], ["O", "9b", 0.0285, 0.8402, 0.4269], ["O", "9b", 0.0325, 0.8206, 0.809], ["O", "9b", 0.1432, 0.6757, 0.3551], ["O", "9b", 0.1522, 0.4505, 0.8555], ["O", "9b", 0.1594, 0.6676, 0.7382], ["O", "9b", 0.1735, 0.4782, 0.2388]]}}, "notes_on_the_results": {"notes": ["Through its 6 O, Ni1 shares faces with 1 Ni and 1 Fe, and corners with 6 P. Through its 6 O, Ni2 shares a face with 1 Ni, and corners with 6 P. Through its 6 O, Ni3 shares faces with 2 Fe, and corners with 6 P. Through its 6 O, each Fe shares a face with 1 Ni, and corners with 6 P. Through its 4 O, each P shares corners with 3 Ni and 3 Fe.", "Started from a learned potential's guess instead, DFT ends with 18 of the 36 atoms over 0.15 Å from the places that are given, by up to 0.41 Å for O, and with other spins. That is 80 meV higher for all 36 atoms together, though on another k-mesh.", "The FePO₄ in the mixture lies 17 meV per atom below a measured form, which is in space group P3_121 (COD 1518115).", "No other structure of this formula was found to lie lower.", "Occupations of the d shells' natural orbitals, out of 1 for each spin, with U = 2.5 eV on Fe and 2.4 eV on Ni: Ni1, majority 1.00 × 3, 0.99 × 2 and minority 1.00 × 2, 0.99, 0.11 × 2; Ni2, majority 1.00 × 2, 0.99, 0.93 × 2 and minority 1.00 × 3, 0.15 × 2; Ni3, majority 1.00 × 5 and minority 1.00 × 2, 0.99, 0.11 × 2; Fe1, majority 1.00, 0.99 × 4 and minority 0.21 × 2, 0.11 × 2, 0.08. Other sites are left out.", "The electrons with a U may settle in several states, and this is the lowest that a search found in this cell."]}, "run_times": {"relaxation_and_ground_state": ["The learned potential PET-OMat, first guess at the structure, which DFT may not use (36 atoms): 13 s on 4 vCPUs (AMD EPYC).", "r²SCAN+U single point, 122 runs (spin-polarised): from 16 s (36 atoms, 3×3×3 k-mesh) to 3.2 min (36 atoms, 4×4×4 k-mesh, light settings) on 16 vCPUs, summing to 88 min.", "r²SCAN+U single point, 6 runs (36 atoms, 16 k-points, spin-polarised, light settings): 22 to 56 s each on 4 vCPUs (AMD EPYC), summing to 4.2 min.", "r²SCAN+U search for the lowest filling of the orbitals, 4 runs (spin-polarised, light settings): from 50 s to 6.7 min (both of those: 36 atoms, 9 k-points) on 4 vCPUs (AMD EPYC), summing to 12 min.", "r²SCAN+U relaxation, 11 runs (spin-polarised): from 44 s (36 atoms, 50 k-points, 7 steps) to 4.7 min (36 atoms, 6×6×6 k-mesh, 2 steps) on 16 vCPUs, summing to 25 min.", "r²SCAN+U single point, 2 runs (36 atoms, light settings): 33 s (50 k-points) and 53 s (4×4×4 k-mesh) on 16 vCPUs (AMD EPYC).", "r²SCAN+U relaxation, 2 runs (36 atoms): 2.8 min (98 k-points, 3 steps) and 8.9 min (50 k-points, 14 steps) on 16 vCPUs (AMD EPYC).", "r²SCAN+U single point with band energies, 2 runs (72 atoms, 49 k-points, spin-polarised): 57 s (bands at 6 k-points) and 2.6 min (bands at 50 k-points) on 16 vCPUs (AMD EPYC).", "Together these used 36 vCPU-hours."]}}